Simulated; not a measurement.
{"formula": "YSc2N3", "space_group": "Immm", "property": "shifts of the vibrations at Γ with pressure", "method": {"name": "harmonic modes at Γ, from force constants by perturbation theory in r²SCAN, in cells with 2% less and more volume, with the shape and atoms relaxed", "program": "The DFT code, with our own scripts for the modes and their slopes", "known_error": "In our tests on 14 insulators without moments, half of 62 measured slopes, all under 10 cm⁻¹ per GPa, were met within 0.4, and nine in ten within 1.1."}, "notes": ["A Grüneisen parameter is −d ln ν/d ln V, and a slope is that times the frequency over the bulk modulus, both at zero pressure and 0 K.", "In our tests, two codes' Grüneisen parameters differed by up to 0.15 for lines above 170 cm⁻¹, and mostly by up to 0.4 for those from 90 to 150, and none under 90 was compared. For a line near 90 cm⁻¹ that pressure softens fast, they were −5.9 and −4.4.", "Polar modes are taken at their transverse frequencies."], "caution": "The crystal's structure or ground state is in some doubt; see the notes after the results.", "values": {"highest_mode_slope_cm-1_per_GPa": 3.4, "highest_mode_gruneisen_parameter": 1.2, "least_gruneisen_parameter_of_modes_from_50_cm-1": 0.71, "modes": [{"frequency_cm-1": 147, "symmetry": "B3u", "allowed_in": "infrared", "gruneisen_parameter": 8.0, "slope_cm-1_per_GPa": 6.1, "kinetic_energy_and_motion": "N 72%, Sc 28%; stretches Sc–N"}, {"frequency_cm-1": 166, "symmetry": "B2u", "allowed_in": "infrared", "gruneisen_parameter": 6.5, "slope_cm-1_per_GPa": 5.6, "kinetic_energy_and_motion": "N 72%, Sc 28%; stretches Sc–N"}, {"frequency_cm-1": 196, "symmetry": "B3u", "allowed_in": "infrared", "gruneisen_parameter": 1.28, "slope_cm-1_per_GPa": 1.3, "kinetic_energy_and_motion": "Y 59%, Sc 25%, N 16%"}, {"frequency_cm-1": 205, "symmetry": "B2g", "allowed_in": "Raman", "gruneisen_parameter": 3.05, "slope_cm-1_per_GPa": 3.2, "kinetic_energy_and_motion": "Sc 99%"}, {"frequency_cm-1": 226, "symmetry": "B1u", "allowed_in": "infrared", "gruneisen_parameter": 3.31, "slope_cm-1_per_GPa": 3.9, "kinetic_energy_and_motion": "N 80%, Y 17%; stretches Sc–N"}, {"frequency_cm-1": 234, "symmetry": "B3g", "allowed_in": "Raman", "gruneisen_parameter": 3.97, "slope_cm-1_per_GPa": 4.8, "kinetic_energy_and_motion": "Sc 87%; stretches Sc–N"}, {"frequency_cm-1": 272, "symmetry": "B2u", "allowed_in": "infrared", "gruneisen_parameter": 1.18, "slope_cm-1_per_GPa": 1.7, "kinetic_energy_and_motion": "Y 59%, Sc 30%"}, {"frequency_cm-1": 308, "symmetry": "B1u", "allowed_in": "infrared", "gruneisen_parameter": 1.61, "slope_cm-1_per_GPa": 2.6, "kinetic_energy_and_motion": "Sc 54%, Y 43%"}, {"frequency_cm-1": 351, "symmetry": "Ag", "allowed_in": "Raman", "gruneisen_parameter": 1.41, "slope_cm-1_per_GPa": 2.5, "kinetic_energy_and_motion": "Sc 100%"}, {"frequency_cm-1": 402, "symmetry": "B3u", "allowed_in": "infrared", "gruneisen_parameter": 1.69, "slope_cm-1_per_GPa": 3.5, "kinetic_energy_and_motion": "N 93%; stretches Sc–N and Y–N"}, {"frequency_cm-1": 453, "symmetry": "B2g", "allowed_in": "Raman", "gruneisen_parameter": 1.48, "slope_cm-1_per_GPa": 3.5, "kinetic_energy_and_motion": "N 99%; stretches Y–N and Sc–N"}, {"frequency_cm-1": 457, "symmetry": "B3g", "allowed_in": "Raman", "gruneisen_parameter": 0.71, "slope_cm-1_per_GPa": 1.7, "kinetic_energy_and_motion": "N 87%"}, {"frequency_cm-1": 510, "symmetry": "B2u", "allowed_in": "infrared", "gruneisen_parameter": 1.44, "slope_cm-1_per_GPa": 3.8, "kinetic_energy_and_motion": "N 97%; stretches Y–N"}, {"frequency_cm-1": 538, "symmetry": "B1u", "allowed_in": "infrared", "gruneisen_parameter": 1.16, "slope_cm-1_per_GPa": 3.2, "kinetic_energy_and_motion": "N 98%; stretches Sc–N"}, {"frequency_cm-1": 557, "symmetry": "Ag", "allowed_in": "Raman", "gruneisen_parameter": 1.2, "slope_cm-1_per_GPa": 3.4, "kinetic_energy_and_motion": "N 100%; stretches Y–N and Sc–N"}], "bulk_modulus_GPa": 194, "percent_change_of_axes_for_1_percent_of_volume": {"a": 0.33, "b": 0.34, "c": 0.33}}, "structure": {"cell": {"a": 3.27, "b": 4.663, "c": 9.843}, "sites": [["Y", "2a", 0, 0, 0], ["Sc", "4i", 0, 0, 0.3315], ["N", "2d", 0.5, 0, 0.5], ["N", "4j", 0.5, 0, 0.1762]], "relaxed_in": "r²SCAN", "starting_structure": "a calculated one from the Alexandria database"}, "ground_state": {"method": "r²SCAN", "program": "dft", "energy_above_hull_meV_per_atom": 62, "magnetic_order": "none"}, "notes_on_the_results": {"notes": ["A separate calculation of its harmonic spectrum, by frozen waves, found no imaginary mode at its own wavevectors.", "The remaining notes are on the crystal's structure and ground state.", "In r²SCAN, a gap as narrow as this crystal's is often half the real one, or less."]}, "run_times": {"this_property": ["r²SCAN relaxation in a fixed cell, 6 runs (6 atoms, 480 k-points): from 9 s (1 step) to 21 s (2 steps) on 4 vCPUs (AMD EPYC), summing to 86 s.", "r²SCAN DFPT Γ-point phonons with their ground state, 3 runs (6 atoms, 320 k-points): 9 to 20 s each on 16 vCPUs (Intel Xeon), summing to 43 s.", "Together these used 17 vCPU-minutes."]}}